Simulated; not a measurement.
{"formula": "KNO3", "space_group": "Pnma", "property": "effective masses", "method": {"name": "r²SCAN without spin–orbit coupling or phonons, as the bare bands' conductivity masses, averaged over each edge's carriers at 300 K", "program": "The DFT code and BoltzTraP2 26.3.1", "known_error": "We have no test on bands as narrow as its holes', whose masses depend strongly on the functional, and whose real carriers often hop as small polarons, while in our tests the electrons' masses of 12 semiconductors were 8% off HSE06's."}, "notes": ["A carrier's mass is the harmonic mean over directions.", "The distance to the next band is the least at one k-point, among the states within 0.1 eV of the edge.", "The remaining notes are on the crystal's structure and ground state.", "The gap in r²SCAN is typically 20 to 30% too narrow, by our tests."], "structure": {"cell": {"a": 6.226, "b": 5.421, "c": 9.198}, "sites": [["K", "4c", 0.2457, 0.25, 0.0836], ["N", "4c", 0.0915, 0.25, 0.7462], ["O", "4c", 0.095, 0.25, 0.6099], ["O", "8d", 0.0917, 0.0496, 0.8144]], "relaxed_in": "r²SCAN", "starting_structure": "a measured one from the Crystallography Open Database"}, "values": {"electron_mass_mₑ": 2.3, "electron_masses_by_direction_mₑ": {"along a": 2.1, "along b": 2.2, "along c": 2.5}, "electron_density_of_states_mass_mₑ": 2.2, "effective_density_of_conduction_states_at_300_K_per_cm3": 8.1e+19, "conduction_bottom_at": "Γ", "distance_to_the_next_conduction_band_eV": 0.12, "hole_mass_mₑ": 6.7, "hole_masses_by_direction_mₑ": {"along b": 3.8, "along c": 6.2, "along a": 42}, "hole_density_of_states_mass_mₑ": 11, "effective_density_of_valence_states_at_300_K_per_cm3": 9e+20, "valence_top_at": "Γ", "distance_to_the_next_valence_band_eV": 0.0}, "ground_state": {"method": "r²SCAN", "program": "dft", "energy_above_hull_meV_per_atom": 0, "magnetic_order": "none"}, "run_times": {"this_property": ["r²SCAN single point with band energies, 5 runs (20 atoms, 36 k-points): from 7 s (bands at 42 k-points) to 23 s (bands at 320 k-points) on 16 vCPUs (AMD EPYC), summing to 67 s.", "r²SCAN single point with band energies (20 atoms, 36 k-points, bands at 1 k-point): 10 s on 4 vCPUs (AMD EPYC).", "BoltzTraP2, band interpolation and Boltzmann transport (20 atoms, 8 bands, 333 irreducible k-points): 5 s on 4 vCPUs (AMD EPYC).", "Together these used 19 vCPU-minutes."]}}